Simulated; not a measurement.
{"property": "how strain changes a hop's barrier", "host": "quartz-type GeO2", "formula": "GeO2", "defect": "an interstitial N", "symbol": "N_i", "method": "Plane-wave PAW DFT, in a supercell of 126 sites with one k-point away from Γ, Gaussian smearing of 0.01 eV and no symmetry, at 0 K and without vibrations, dispersion or spin–orbit coupling. The starts are the lowest form and the highest saddle of the lowest path for long-range travel that a search with elastic bands had found in r²SCAN, without strain and with an older build. r²SCAN relaxed the atoms to 0.005 eV/Å without strain, and to 0.01 at each strain of the series. The saddle, to twice those forces, came from a minimum-mode search that tested its curvature and order once but not its ends, and was mostly followed by relaxations across that mode and our own Newton steps along it. HSE06 and PBEsol each moved the atoms again, without strain. Each method has its own lattice and elastic constants, and its cutoff's middle is 570 eV in r²SCAN, 510 eV in HSE06 and 510 eV in PBEsol. Each relaxed cell was searched for lower electronic states. A strained one starts from the unstrained structure and magnetic order, so another form may come lower under strain. Dipoles come from the stress less the perfect supercell's, averaged over the defect's own symmetry. Charged formation energies have Kumagai and Oba's correction, with r²SCAN's static permittivity and its slope in the strain. Their dipoles take the band edge's own slope, in place of the program's estimated offset. A barrier is a plain difference of energies.", "known_error": "This kind missed its check against measurements. The main methods missed five measured migration volumes, all small, by 93% of their mean size on average. Only one was in a host with a gap, germanium, where r²SCAN has the right sign but over twice the size. No saddle's anisotropy was checked. A migration volume can depend on the supercell's size, mostly in oxides and Ge. In r²SCAN a larger supercell changed 13 of 77 migration volumes by over 10% and 0.5 Å³, with a median of 19% among those. Ten of them were among the 32 in oxides, and two among the five in Ge.", "definitions": "Strain and stress are positive in tension. The conventional cell's a lies along x and its b in the plane of x and y, and tensors are listed as xx, yy, zz, yz, xz and xy. The elastic dipole is minus the formation energy's slope in the strain, with the atoms' chemical potentials fixed. The relaxation volume is that energy's slope in the pressure, where 1 Å³ is 6.24 meV/GPa. It's the crystal's change of volume at a fixed number of sites. An atom's listed neighbours are only its nearest, and may leave out bonds that are over about a tenth longer. A charged defect's values depend on where its electrons go, and have the Fermi level tied to the valence band's top unless they name the conduction band. Where a strain splits either edge, dipoles and slopes take its mean. The barrier is the saddle's energy over the lowest form's, which needn't lie beside it, and leaves out the defect's formation. The migration dipole is the saddle's less the mean over the lowest form's orientations, and a positive migration volume means that pressure raises the barrier. Under biaxial strain the crystal is a film on the named plane with a free face, and under uniaxial stress a bar along the named direction with free sides, both by linear elasticity. Slopes are for the printed orientation under each equivalent plane or direction. The series takes at each sign the one that lowers the energy most, as if the defect could turn, and does so for the form and the saddle separately, so it gives the easiest copy of this hop, which needn't be enough for long-range travel. The barrier's slopes hold only while a strain splits the lowest form's orientations by less than kT.", "notes": ["Another form lay within 0.15 eV of the lowest, and could fall below it under strain.", "This charge needn't be the stable one at a given Fermi level."], "host_crystal": {"space_group": "P3_121", "a_b_c_Å": {"r²SCAN": [4.987, 4.987, 5.675], "HSE06": [5.066, 5.066, 5.698], "PBEsol": [4.989, 4.989, 5.691]}, "volume_per_atom_Å3": {"r²SCAN": 13.58, "HSE06": 14.07, "PBEsol": 13.63}, "bulk_modulus_GPa": {"r²SCAN": 40, "HSE06": 37, "PBEsol": 36}, "elastic_constants_in_r²SCAN_GPa": {"C11": 62, "C12": 24, "C13": 25, "C33": 111, "C44": 34, "C66": 19}, "band_gap_eV": {"r²SCAN": 4.22, "HSE06": 5.51, "PBEsol": 3.38}, "gap_under_pressure_meV_per_GPa": {"r²SCAN": 41.7, "HSE06": 56.0, "PBEsol": 31.1}}, "lowest_form": {"charge": -1, "net_spin_μB": 0, "structure_in_r²SCAN": {"point_group_within_0.1_Å": "1", "in_words": "One N has 1 O at 1.43 Å and 2 Ge at 1.82 Å, and lies 0.25 Å from a site of O, which in the perfect crystal has 2 neighbours at a mean 1.75 Å. One O lies between the sites, with 1 N at 1.43 Å and 1 Ge at 1.93 Å. The host's other largest moves are O by 0.39 Å and Ge by 0.35 Å.", "nearest_atoms_Å": ["O 0.20 0.67 0.15", "N -0.20 -0.67 -0.15", "Ge 0.61 -1.22 -1.68", "Ge -1.97 -0.88 0.22", "Ge 1.22 1.03 1.75", "O 2.74 0.74 0.83"]}, "Bader_charges_and_volumes_in_r²SCAN": "N -0.92 e and 12.8 Å³; O -0.80 e and 12.8 Å³; the perfect host's Ge +2.56 e and 7.6 Å³; the perfect host's O -1.28 e and 16.6 Å³", "elastic_dipole_eV": {"r²SCAN": [2.1, 3.2, -2.1, -2.9, -3.5, -1.3], "HSE06": [1.3, 2.2, -2.4, -3.5, -4.1, -2.0], "PBEsol": [1.9, 2.7, -1.8, -2.6, -3.2, -1.3]}, "relaxation_volume_Å3": {"r²SCAN": 7.4, "HSE06": 4.1, "PBEsol": 7.1}, "relaxation_volume_with_the_Fermi_level_at_the_conduction_band_Å3": {"r²SCAN": 0.7, "HSE06": -4.9, "PBEsol": 2.1}}, "saddle": {"charge": -1, "net_spin_μB": 0, "structure_in_r²SCAN": {"point_group_within_0.1_Å": "1", "in_words": "One N lies between the sites, with 1 O at 1.60 Å and 2 Ge at 2.01 to 2.08 Å. One O has 1 N at 1.60 Å and 2 Ge at 1.79 to 1.91 Å, and lies 0.58 Å from a site of O, which in the perfect crystal has 2 neighbours at a mean 1.75 Å. The host's other largest moves are O by 0.58 Å, O by 0.36 Å and Ge by 0.33 Å.", "nearest_atoms_Å": ["O 0.77 0.23 0.03", "N -0.77 -0.23 -0.03", "Ge 1.49 1.83 -0.33", "Ge 0.28 -0.72 1.61", "Ge -1.85 -0.15 -1.80", "O -2.54 -1.55 -0.90", "O -0.14 -2.40 1.34"]}, "Bader_charges_and_volumes_in_r²SCAN": "N -0.90 e and 13.3 Å³; O -0.98 e and 12.3 Å³", "elastic_dipole_eV": {"r²SCAN": [0.0, 0.2, -2.3, -0.4, -3.9, -1.4], "HSE06": [-1.2, -1.7, -1.9, -0.7, -3.5, -2.0], "PBEsol": [-0.3, -0.9, -2.1, -0.3, -3.1, -1.8]}, "relaxation_volume_Å3": {"r²SCAN": -1.4, "HSE06": -6.5, "PBEsol": -3.8}, "relaxation_volume_with_the_Fermi_level_at_the_conduction_band_Å3": {"r²SCAN": -8.1, "HSE06": -15.5, "PBEsol": -8.8}}, "hop": {"largest_moves_between_its_ends": "N by (1.8, 1.1, 0.5) Å, O by (1.1, -0.1, -0.5) Å and O by (0.6, -0.1, -0.9) Å", "barrier_eV": {"r²SCAN": 1.76, "HSE06": 2.01, "PBEsol": 1.65}, "migration_dipole_eV": {"r²SCAN": [-2.7, -2.5, -0.2, -0.4, -3.9, -1.4], "HSE06": [-2.9, -3.4, 0.6, -0.7, -3.5, -2.0], "PBEsol": [-2.6, -3.2, -0.3, -0.3, -3.1, -1.8]}, "migration_volume_Å3": {"r²SCAN": -8.7, "HSE06": -10.6, "PBEsol": -10.8}, "slopes_of_the_barrier": {"meV_per_%_of_biaxial_strain": {"(0 0 1)": {"r²SCAN": 50, "HSE06": 66, "PBEsol": 57}}, "meV_per_%_of_strain_under_uniaxial_stress": {"[1 0 0]": {"r²SCAN": 18, "HSE06": 22, "PBEsol": 15}, "[1 1 0]": {"r²SCAN": 33, "HSE06": 51, "PBEsol": 42}, "[0 1 0]": {"r²SCAN": 0, "HSE06": 1, "PBEsol": 0}}}, "classical_rates_with_an_assumed_prefactor_of_1e13_per_s": {"at_400_°C": {"log10_of_hops_per_s": {"r²SCAN": -0.2, "HSE06": -2.1, "PBEsol": 0.7}, "factor_at_1_GPa_of_pressure": {"r²SCAN": 2.5, "HSE06": 3.1, "PBEsol": 3.2}, "range_of_the_methods_in_decades": 2.8}}}, "agreement_of_the_methods": "Each of the defect's volumes and slopes has 3 methods. Of the 8 that aren't close to zero, they differ on the sign of 1 (the volume of the lowest form at the conduction band), and their range is a median 40% of the largest size.", "series_in_r²SCAN": {"hydrostatic_pressure": {"volume_change_%": [-1.5, 0.0, 1.5], "pressure_GPa": [0.62, 0.0, -0.58], "lowest_form": {"mean_distance_from_N_to_its_1_nearest_O_Å": [1.426, 1.427, 1.428]}, "saddle": {"mean_distance_from_N_to_its_1_nearest_O_Å": [1.583, 1.603, 1.626]}, "barrier_eV": [1.733, 1.765, 1.798]}, "biaxial_strain_on_(0 0 1)": {"strain_%": [-2.0, -1.0, 0.0, 1.0, 2.0], "stress_GPa": [-1.6, -0.77, 0.0, 0.72, 1.4], "volume_change_per_unit_strain": 1.54, "lowest_form": {"mean_distance_from_N_to_its_1_nearest_O_Å": [1.424, 1.426, 1.427, 1.428, 1.43]}, "saddle": {"mean_distance_from_N_to_its_1_nearest_O_Å": [1.567, 1.567, 1.603, 1.636, 1.671]}, "barrier_eV": [1.679, 1.721, 1.765, 1.818, 1.875]}, "uniaxial_stress_along_[1 0 0]_unless_another_is_named": {"strain_%": [-1.0, 0.0, 1.0], "stress_GPa": [-0.51, 0.0, 0.51], "volume_change_per_unit_strain": 0.52, "lowest_form": {"direction": ["[1 1 0]", null, "[0 1 0]"], "mean_distance_from_N_to_its_1_nearest_O_Å": [1.426, 1.427, 1.428]}, "saddle": {"direction": ["[1 1 0]", null, "[0 1 0]"], "mean_distance_from_N_to_its_1_nearest_O_Å": [1.574, 1.603, 1.599]}, "barrier_eV": [1.743, 1.765, 1.785]}}, "run_times": ["r²SCAN relaxation and search for lower states of the perfect supercell, in the DFT code (126 atoms): 163 s on 8 vCPUs (AMD EPYC).", "r²SCAN relaxation and search for lower states, in the DFT code (127 atoms): 480 s on 8 vCPUs (Intel Xeon).", "r²SCAN relaxations and searches for lower states under strain of the perfect supercell, in the DFT code, 4 runs (126 atoms): 282 to 510 s each on 8 vCPUs (AMD EPYC).", "r²SCAN relaxations and searches for lower states under strain, in the DFT code (127 atoms): 4,848 s on 8 vCPUs (Intel Xeon).", "r²SCAN saddle search and search for lower states, in the DFT code (127 atoms): 613 s on 8 vCPUs (AMD EPYC).", "r²SCAN saddle searches and searches for lower states under strain, in the DFT code (127 atoms): 11,201 s on 8 vCPUs (Intel Xeon).", "HSE06 relaxation and search for lower states of the perfect supercell, in the DFT code (126 atoms): 28 s on one H200.", "HSE06 relaxation and search for lower states, in the DFT code (127 atoms): 30 s on one H100.", "HSE06 saddle search and search for lower states, in the DFT code (127 atoms): 99 s on one H100.", "PBEsol relaxation and search for lower states of the perfect supercell, in the DFT code (126 atoms): 83 s on 8 vCPUs (AMD EPYC).", "PBEsol relaxation and search for lower states, in the DFT code (127 atoms): 292 s on 8 vCPUs (Intel Xeon).", "PBEsol saddle search and search for lower states, in the DFT code (127 atoms): 885 s on 8 vCPUs (Intel Xeon)."]}